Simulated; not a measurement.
{"formula": "CaCu2F9", "space_group": "P321", "property": "Bader charges", "method": {"name": "r²SCAN, with Bader's analysis of the density", "program": "our DFT code", "known_error": "In our tests on over 100 crystals, our DFT code's and VASP's mean charges of an element differed by 0.01 e in the median, and by about 0.3 e at most, in perchlorates, where our DFT code's match a calculation with all the electrons."}, "notes": ["Sites are numbered by element in the order of the structure's list, and are given only where an element's atoms differ by 0.05 e or more.", "A Bader charge is not an oxidation state: in a salt it's usually smaller, and in an alloy it also counts how the atoms share the space.", "Our own script averages the atoms' charges, and gives any maximum of the density on a bond between two like atoms of a non-metal or metalloid to those atoms.", "The remaining notes are on the crystal's structure and ground state.", "r²SCAN can choose the wrong magnetic order, or give one to a crystal that really has none."], "caution": "The crystal's structure or ground state is in some doubt; see the notes after the results.", "structure": {"cell": {"a": 4.911, "c": 7.19}, "sites": [["Ca", "1a", 0, 0, 0], ["Cu", "2d", "1/3", "2/3", 0.3521], ["F", "3f", 0.6365, 0, 0.5], ["F", "6g", 0.0352, 0.365, 0.2032]], "relaxed_in": "r²SCAN", "starting_structure": "a calculated one, made by putting other elements into a structure from the Materials Project or the Crystallography Open Database and relaxing it with the learned potential PET-OMat"}, "values": {"mean_charges_e": {"Ca": 1.72, "Cu": 1.81, "F": -0.59}, "charges_of_unlike_sites_e": {"F1": -0.56, "F2": -0.61}, "mean_basin_volumes_Å3": {"Ca": 12.3, "Cu": 6.7, "F": 13.8}}, "ground_state": {"method": "r²SCAN", "program": "our DFT code", "energy_above_hull_meV_per_atom": 77, "magnetic_order": "antiferromagnetic"}, "notes_on_the_results": {"notes": ["The remaining notes are on the crystal's structure and ground state.", "In its magnetic order, a distortion strains the crystal by up to 2.0% and shifts atoms by up to 0.06 Å, which is averaged out in the structure that is given.", "Without a U, the gap in r²SCAN of a compound with moments on an open d shell can be several times too narrow."]}, "run_times": {"this_property": ["Our DFT code, r²SCAN single point with Bader charges (24 atoms, 144 k-points, spin-polarised): 51 s on 16 vCPUs (AMD EPYC)."]}}